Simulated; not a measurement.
{"subject": "HfS₂ with Ta on 4.17% of the Hf sites (6.2×10²⁰ cm⁻³)", "series": ["Dopants on 4.17% of the Hf sites of HfS₂ (6.2×10²⁰ cm⁻³)", "Ta on Hf in HfS₂"], "host": {"name": "HfS₂", "space_group": "P-3m1", "conventional_vectors_ang": {"a": [1.815, -3.144, 0.0], "b": [1.815, 3.144, 0.0], "c": [0.0, 0.0, 5.88]}, "about": "Its lattice was relaxed beforehand in our DFT code, with r²SCAN+rVV10. It's the bulk layered crystal, and not a monolayer. Where the cell has several layers, only one holds a dopant.", "conduction_edge_at": "L", "valence_edge_at": "a point 0.17 Å⁻¹ from Γ"}, "cell": {"about": "One neutral dopant in a periodic cell with the undoped lattice, so the dopants form an ordered array, all of them substitutional, with no pairs, clusters or compensating defects. It doesn't show whether so much can be dissolved, or how much of it would be active in a real sample. In particular, one neutral dopant can't form a negative DX centre by taking another's electron.", "formula": "Hf23S48Ta", "nearest_dopants_apart_ang": 11.8, "vectors_ang": [[0.0, 0.0, 11.76], [0.0, 12.576, 0.0], [-10.891, -6.288, 0.0]]}, "structure": {"method": "r²SCAN+rVV10 in VASP 6.6.1 (our patched build), on a k-mesh of 3×3×3, through Γ, with our own optimiser. PBEsol first relaxed 6 starts with no symmetry in a cell of 72 atoms: the dopant on its site, with its neighbours moved out or in, with a bond broken in either of two ways, and shaken. r²SCAN+rVV10 then relaxed the lowest few there, each with the symmetry that it nearly had, and the best once more with no symmetry and a bond stretched. A form with less symmetry is taken only if it's lower by about 0.03 eV. In r²SCAN+rVV10, a dopant whose valence differs from the replaced atom's began with a moment, and unless one is given lost it, or was lower without it. A hybrid's own relaxation, which wasn't run, might trap a carrier that this leaves free.", "site": "Hf site, beside 6 S", "point_group": "-3m", "keeps_the_site's_symmetry": true, "dopant's_move_ang": 0.0, "bonds_ang": ["S 2.485", "S 2.485", "S 2.485", "S 2.485", "S 2.485", "S 2.485"], "moment_bohr_magnetons": 0.93, "the_replaced_atom's_bonds_ang": ["S 2.539", "S 2.539", "S 2.539", "S 2.539", "S 2.539", "S 2.539"], "atoms_near_the_dopant_ang": ["Ta 0.000 0.000 0.000", "S 0.000 2.033 1.428", "S 1.761 -1.017 1.428", "S -1.761 -1.017 1.428", "S 0.000 -2.033 -1.428", "S 1.761 1.017 -1.428", "S -1.761 1.017 -1.428", "Hf -3.617 0.000 0.000", "Hf 1.808 3.132 0.000", "Hf -1.808 3.132 0.000", "Hf 1.808 -3.132 0.000", "Hf -1.808 -3.132 0.000", "Hf 3.617 0.000 0.000"], "other_forms": [{"energy_over_it_eV": -0.01, "site": "Hf site, beside 6 S", "point_group": "2/m", "keeps_the_site's_symmetry": false, "dopant's_move_ang": 0.0, "bonds_ang": ["S 2.467", "S 2.467", "S 2.504", "S 2.504", "S 2.504", "S 2.504"], "moment_bohr_magnetons": 0.99}], "notes": ["Another site or form lies close, and the other methods might prefer it."]}, "lattice_strain": {"method": "r²SCAN+rVV10 in VASP 6.6.1 (our patched build): the doped cell's stress, less the undoped cell's and corrected for the plane waves' cutoff and the forces left on its atoms, over the host's stiffness. This is the strain that would free the cell, to first order, averaged over the dopant's orientations. It includes the free carriers' own effect. The bands below are at the undoped lattice, and the gap's further change is the undoped host's under this strain, in r²SCAN+rVV10.", "known_error": "Against measured lattices, for 17 dopants in Si, Ge, diamond, GaAs, GaSb and two oxides, the median error in the strain over the dopants' density was 0.25 Å³, or 9%, with every sign right, which passed our check. In those oxides, Nb's in SrTiO₃ was 1% too large, and Sn's in In₂O₃ 37% too small. It has no layered host. ", "mean_linear_strain_percent": -0.183, "by_axis_percent": {"across c": -0.283, "along c": 0.017}, "linear_strain_over_the_dopants'_density_ang3": -2.95, "gap's_further_change_eV": -0.019}, "bands": {"method": "Each method is a self-consistent run in VASP 6.6.1 (our patched build) on the structure above, with a Gaussian smearing of 0.08 eV and no spin–orbit coupling. Our own script unfolds its orbitals by projecting them on the host's Bloch states. A doped cell's band edge is where most of the weight of the host's edge state has gone, so the dopant's own states may lie in the gap beyond it. Where the dopant splits degenerate states, an edge or valley is the mean of those that fold onto one k-point of the cell. Changes are from the same cell with no dopant, and an edge's own shift is against the mean potential at the cores of the host's atoms beyond the dopant's neighbours. A share on an atom is that of the weight within all the atoms' spheres. Carriers count as free where over half of their orbital (or 35%, if that gives a whole number of them) lies on the host's few states nearest the edge, or nearly all on its nearest dozen, and the edge itself holds some. Two filled orbitals that share one such state evenly count as one. The plane waves reach 330 eV, with the PAW files Hf_pv, S_GW and Ta_pv. Levels are from the doped cell's valence edge, and their ranges are over the k-points that were run. The dopant's own are the states with over a quarter of their weight on it, within the energies that were looked at. For these levels, an edge that isn't well defined is taken as the undoped cell's, aligned by the potential at the cores, or, in a cell with no free carriers or partly filled band, as its lowest empty level, if that is higher.", "known_error": "Which of a dopant's carriers are bound, and its own levels, weren't checked against measurements, and one dopant in a cell can't be a mixture of charge states. Mo on 6.25% of In₂O₃'s In sites has no free electrons here in HSE06, though measured Mo-doped films have 2 to 5×10²⁰ cm⁻³. In our tests on F in ZnO and Al in Si, a cutoff of 620 eV with finer grids moved the meta-GGAs' change of gap, Fermi level and mass by at most 1%. For Al in 54 atoms of Si, a finer k-mesh moved HSE06's by 3%, 1% and under 1%. The array's shape matters. For 147 dopants in two shapes of cell, scaled to one concentration, r²SCAN's change of gap differed by a median of 0.012 eV (28% of it), and for one in ten by over 0.04 eV, or more than its own size. ", "r²SCAN, a meta-GGA": {"k_mesh": "4×4×4, shifted off Γ", "spin": "It was started with a moment, and the array's moments are all parallel. An edge's level is the two spins' mean.", "outcome": "The dopant mixes so strongly with the host's conduction band that its electrons are neither clearly free nor clearly bound, so they are given no number, Fermi level or mass.", "moment_bohr_magnetons": {"cell": 0.96, "in_the_dopant's_sphere": 0.37, "in_its_neighbours'": 0.01}, "undoped_gap_eV": 1.388, "conduction_edge": {"note": "It isn't well defined, since the dopant spreads its weight over levels that lie well apart.", "split_in_the_majority_spin_between": [{"shift_eV": -0.322, "weight_percent": 17}, {"shift_eV": -0.123, "weight_percent": 50}, {"shift_eV": 0.087, "weight_percent": 25}]}, "valence_edge": {"shift_eV": -0.013, "weight_kept_percent": 100, "on_the_dopant_percent": 0.1, "minority_spin_over_majority_eV": 0.005}, "impurity_bands_in_the_gap": [{"spin": "majority", "mean_eV": 1.21, "range_eV": [1.08, 1.26], "filled_percent": 89, "on_the_dopant_percent": 44, "on_its_neighbours_percent": 12, "can_hold_electrons": 1}], "dopant's_own_levels": [{"shell": "d", "lies": "in the gap", "spin": "majority", "mean_eV": 1.31, "range_eV": [1.08, 1.51], "filled_percent": 53, "on_the_dopant_percent": 40}, {"shell": "d", "lies": "in the conduction band", "spin": "majority", "mean_eV": 1.5, "range_eV": [1.32, 1.53], "filled_percent": 1, "on_the_dopant_percent": 40}, {"shell": "d", "lies": "in the conduction band", "spin": "minority", "mean_eV": 1.63, "range_eV": [1.61, 1.65], "filled_percent": 0, "on_the_dopant_percent": 36}], "energies_looked_at_eV": [-1.2, 3.9]}, "TASK, a meta-GGA made for band gaps": {"k_mesh": "4×4×4, shifted off Γ", "spin": "It was started with a moment, and the array's moments are all parallel. An edge's level is the two spins' mean.", "outcome": "It gives no free carriers.", "moment_bohr_magnetons": {"cell": 1.0, "in_the_dopant's_sphere": 0.54, "in_its_neighbours'": -0.05}, "undoped_gap_eV": 1.941, "conduction_edge": {"note": "It isn't well defined, since the dopant spreads its weight over levels that lie well apart.", "split_in_the_majority_spin_between": [{"shift_eV": -0.596, "weight_percent": 12}, {"shift_eV": -0.139, "weight_percent": 48}, {"shift_eV": 0.086, "weight_percent": 30}, {"shift_eV": 0.513, "weight_percent": 9}]}, "valence_edge": {"shift_eV": -0.004, "weight_kept_percent": 100, "on_the_dopant_percent": 0.1, "minority_spin_over_majority_eV": 0.001}, "gap_between_the_cell's_filled_and_empty_bands_at_the_k_points_run_eV": 0.33, "impurity_bands_in_the_gap": [{"spin": "majority", "mean_eV": 1.44, "range_eV": [1.35, 1.48], "filled_percent": 100, "on_the_dopant_percent": 53, "on_its_neighbours_percent": 15, "can_hold_electrons": 1}], "dopant's_own_levels": [{"shell": "d", "lies": "in the gap", "spin": "majority", "mean_eV": 1.45, "range_eV": [1.35, 1.48], "filled_percent": 100, "on_the_dopant_percent": 53}, {"shell": "d", "lies": "in the conduction band", "spin": "majority", "mean_eV": 1.98, "range_eV": [1.81, 2.04], "filled_percent": 0, "on_the_dopant_percent": 41}], "energies_looked_at_eV": [-1.1, 4.5]}, "LAK, a meta-GGA made for gaps and bonding": {"k_mesh": "4×4×4, shifted off Γ", "spin": "It was started with a moment, and the array's moments are all parallel. An edge's level is the two spins' mean.", "outcome": "It gives no free carriers.", "moment_bohr_magnetons": {"cell": 1.0, "in_the_dopant's_sphere": 0.48, "in_its_neighbours'": -0.01}, "undoped_gap_eV": 1.62, "conduction_edge": {"note": "It isn't well defined, since the dopant spreads its weight over levels that lie well apart.", "split_in_the_majority_spin_between": [{"shift_eV": -0.492, "weight_percent": 13}, {"shift_eV": -0.092, "weight_percent": 54}, {"shift_eV": 0.08, "weight_percent": 25}]}, "valence_edge": {"shift_eV": -0.006, "weight_kept_percent": 100, "on_the_dopant_percent": 0.1, "minority_spin_over_majority_eV": 0.003}, "gap_between_the_cell's_filled_and_empty_bands_at_the_k_points_run_eV": 0.262, "impurity_bands_in_the_gap": [{"spin": "majority", "mean_eV": 1.24, "range_eV": [1.13, 1.27], "filled_percent": 100, "on_the_dopant_percent": 51, "on_its_neighbours_percent": 14, "can_hold_electrons": 1}], "dopant's_own_levels": [{"shell": "d", "lies": "in the gap", "spin": "majority", "mean_eV": 1.24, "range_eV": [1.14, 1.27], "filled_percent": 100, "on_the_dopant_percent": 51}, {"shell": "d", "lies": "in the conduction band", "spin": "majority", "mean_eV": 1.75, "range_eV": [1.65, 1.81], "filled_percent": 0, "on_the_dopant_percent": 35}], "energies_looked_at_eV": [-1.2, 4.1]}, "no_result": {"HSE06": "It wasn't run in this cell."}, "agreement": "The methods that give one agree on the number of free carriers."}, "run_times": ["PBEsol relaxation of a doped cell in VASP, 6 runs (72 atoms): 623 to 2,336 s each on 16 vCPUs (AMD EPYC, Intel Xeon).", "r²SCAN+rVV10 relaxation of a doped cell in VASP, 5 runs (72 atoms): 648 to 6,483 s each on 32 vCPUs (AMD EPYC, Intel Xeon).", "r²SCAN+rVV10 stress of the doped cell in VASP (72 atoms): 5,825 s on 32 vCPUs (Intel Xeon).", "r²SCAN+rVV10 stress of the undoped cell in VASP (72 atoms): 2,030 s on 32 vCPUs (AMD EPYC).", "r²SCAN bands of the doped cell in VASP (72 atoms): 1,675 s on 32 vCPUs (AMD EPYC).", "r²SCAN bands of the undoped cell in VASP (72 atoms): 1,160 s on 32 vCPUs (AMD EPYC).", "r²SCAN bands of the undoped cell with carriers in a uniform background in VASP (72 atoms): 1,103 s on 32 vCPUs (AMD EPYC).", "TASK bands of the doped cell in VASP (72 atoms): 1,898 s on 32 vCPUs (Intel Xeon).", "TASK bands of the undoped cell in VASP (72 atoms): 898 s on 32 vCPUs (Intel Xeon).", "LAK bands of the doped cell in VASP (72 atoms): 1,669 s on 32 vCPUs (AMD EPYC).", "LAK bands of the undoped cell in VASP (72 atoms): 1,414 s on 32 vCPUs (Intel Xeon)."]}